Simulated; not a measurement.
{"title": "HBr splitting its H–Br bond, from starts over AlBr₂ and O, on bare α-Al₂O₃(1-102) (after 2 HBr)", "sort": "a cation's further halogenation", "process": "chemical etching, by neutral molecules or atoms in a vacuum, with no ions, light or solvent", "equation": "*AlBr₂ + HBr(g) → *AlBr₂–Br + H (on 1 O)", "notation": "A star marks an atom that is bound to the rest of the solid, a dot a dangling bond, and (g) one molecule or atom in the gas. A cation is written with every halogen that touches it, shared ones included, and without its other anions, so that isn't its valence.", "surface": "bare α-Al₂O₃(1-102). The surface had already been through *Al + *O + HBr(g) → *Al–Br + *O–H. Then came *AlBr + *O + HBr(g) → *AlBr–Br + *O–H. Each earlier step gave the lowest such product that a search found, whatever its barrier.", "molecules": ["HBr, hydrogen bromide"], "series": [{"series": "A molecule parts over two of the surface's atoms (the etchant: HBr; the proton's relay: none; the earlier steps: 2 × HBr on one cation; the atoms to which its halves are drawn: a cation and O)", "what_changes": "the surface and its site", "here": "bare α-Al₂O₃(1-102); Al and O"}, {"series": "A molecule parts over two of the surface's atoms (the etchant: HBr; the proton's relay: none; the surface: bare α-Al₂O₃(1-102); the atoms to which its halves are drawn: Al and O; the earlier steps' gas: HBr)", "what_changes": "the number of earlier steps on that atom", "here": "2"}, {"series": "A molecule parts over two of the surface's atoms (the etchant: HX; the proton's relay: none; the surface: bare α-Al₂O₃(1-102); the earlier steps: 2 × HX on one Al; the atoms to which its halves are drawn: Al and O)", "what_changes": "the halogen X", "here": "Br"}], "method": {"slab": "The slab was cut from the bulk crystal, with 3 layers of five planes, of which the lowest is held. Its back is bare and relaxed. For this record DFT relaxed all but the 50 held atoms of the slab's 154 (Al₆₀H₂O₉₀Br₂), in a periodic cell of 10.80 by 11.29 Å at 87° (1.22 nm²) that is 25 Å high. The cell's sides and the held atoms' places were set beforehand, with our DFT code, another plane-wave PAW code.", "dft": "Plane-wave PAW DFT in VASP 6.6.1, with a cutoff of 500 eV, the Γ point alone, Gaussian smearing of 0.01 eV and a dipole correction. Each gas is one molecule in a box, at the same cutoff. The PAW datasets are VASP's Al, Br_GW, H_GW and O_GW_new, whose projectors are applied in real space on slabs. Structures were converged on r²SCAN+rVV10's own forces, to 0.03 eV/Å unless a doubt says otherwise, by our optimiser, in which a learned potential only chooses the next point. Each energy is then a single point from a fresh start, with its total moment held at a whole number. Where a closed shell on a slab had orbitals that polarise easily, or a narrow gap, a start with opposed moments was tried too, and a triplet if that won, if the gap was narrow or, in r²SCAN+rVV10, if one atom had filled and empty levels close together. A molecule with a small gap was tried at other total moments. Other methods began from r²SCAN+rVV10's moments, and on a slab kept an open shell's total. The lowest state is given, and that search can miss a lower one. The values in HSE06-D3(BJ), rev-vdW-DF2 and RPBE are such single points on r²SCAN+rVV10's structures, and not those methods' own minima or saddles. RPBE has no dispersion term, so can put a state that dispersion binds, as it does a large adsorbed molecule, far too high. Short launches in RPBE start each run, seed its spins, and print the charges of r²SCAN+rVV10's orbitals, which they then hold still. Their energies and forces, of which VASP can warn, aren't used. HSE06's exact exchange is on VASP's coarser grid (PRECFOCK = Fast), which by an estimate puts about 1% of such cases off by 0.02 to 0.05 eV, or over 10% of a small value.", "search": "Paths were searched with the potential PET-MAD (PET-MAD-S 1.6, learned from r²SCAN without spin), with D3(BJ) added. From 2 choices of reacting atoms it relaxed 109 poses with the bonds half made, tried to climb from 19 of them to saddles, and drove the bonds from 26 other starts, and found 9 paths, repeats included. The choices were of these sorts: over two bonded atoms; over two atoms that aren't bonded. One of the lowest paths was then tried in DFT. A path, or another reaction altogether, may exist. Beside those counts, a second search from 26 new starts, with another learned potential, offered DFT no further path.", "zero_point_terms": "They are harmonic, from the vibrations of 10 atoms at and around the reacting bonds, with all the others held. DFT's are from central differences of 0.03 Å, which soften the turning of an X–H, so that a free H₂'s or HF's reads up to about 200i cm⁻¹. "}, "known_errors": ["This sort of step hasn't been checked against measurements. Where 17 saddles from the same search were set against experiments, mostly for small molecules on silicon and metals, r²SCAN+rVV10's energy from the gas was off by 0.38 eV on average (70% of their mean size), and too low in 16. These checks, and any counts of repeated searches, are from calculations in our DFT code, another code. The quickest 26 of 28 steps that were searched afresh in both codes had the same sort of outcome, though in one a search found only a part of the path. Their r²SCAN+rVV10 barriers and other energies differed by a mean 0.018 eV (under 2%), and by at most 0.05 eV but for two reaction energies (0.13 and 0.28 eV), whose searches probably found different products. The other 2 weren't compared.", "In a random 44 steps with a whole barrier, a harder search from another seed moved that by a mean 0.04 eV (3%), and lowered no highest saddle by over 0.05 eV, but in two it found only a barrier 0.3 or 0.5 eV (5 or 48%) higher. Of eight with a partial or stray path, it lowered one by 1.05 eV (75% of those barriers' mean). Of 11 with no barrier, it gave a saddle in one. ", "Energies are electronic ones, extrapolated to no smearing, with no zero-point, thermal or entropy terms and no spin–orbit coupling. They hold for this slab and coverage, and the slab's size wasn't varied for this case.", "A surface that earlier steps prepared may not be in its lowest form. "], "doubts": ["Some of these results are doubtful; see the notes after them."], "reacting_bonds": {"mechanism_searched": "The molecule's Br goes to Al. Its H is drawn towards O, but may end elsewhere.", "where_the_product's_search_began": "over two bonded atoms", "bonds_to_form": ["Al131–Br155"], "bonds_to_break": ["Br155–H156"], "pairs_that_the_search_drew_together": ["O141–H156"], "bonds_free_to_break_or_stay": ["Al131–O141"]}, "outcome": "No path for this step was found, so the barrier is unknown. The search ended thus: “It reacted in another way first.” The product is the lowest that a separate search with the potential found, relaxed by DFT.", "values": [{"quantity": "barrier", "definition": "No path was found.", "eV": null}, {"quantity": "adsorption energy", "definition": "The energy of the adsorbed complex less that of the reactants apart. It's negative where the gas binds, before it reacts. Only places near the reacting sites were searched.", "eV": {"r²SCAN+rVV10": -0.55, "HSE06-D3(BJ)": -0.62, "rev-vdW-DF2": -0.5, "RPBE": 0.07}, "agreement": "The slab's 3 methods with dispersion agree on the sign, and span 0.12 eV, or 22% of r²SCAN+rVV10's value. RPBE, without dispersion, has the opposite sign to r²SCAN+rVV10.", "zero_point_term_to_add_eV": {"r²SCAN+rVV10": 0.02}}, {"quantity": "reaction energy, with further reactions", "definition": "The energy of the surface after the step less that of the reactants apart. It's negative where the step releases energy. It isn't that of the equation as written, since other bonds have changed too (in the surface after the step, Al131–Br151 parted).", "eV": {"r²SCAN+rVV10": -1.89, "HSE06-D3(BJ)": -1.94, "rev-vdW-DF2": -1.83, "RPBE": -1.21}, "agreement": "The slab's 3 methods with dispersion agree on the sign, and span 0.11 eV, or 6% of r²SCAN+rVV10's value. RPBE, without dispersion, has the same sign as r²SCAN+rVV10.", "zero_point_term_to_add_eV": {"r²SCAN+rVV10": 0.14}}], "states": {"about": "All of these are r²SCAN+rVV10's, unless a key names another method. An atom's number is its place in the cell, and a bonded neighbour is any atom within about 1.3 times the sum of the covalent radii, which at a saddle can be a mere contact. Energies count from the surface before the step, with any arriving gas far away. Stiff vibrations are the harmonic ones above 1300 cm⁻¹, of the atoms around the reacting bonds alone. A slab's gap and edges are those of the whole thin slab at its k-points, surface states and underside included, so they aren't the material's own. Where a molecule has no bound empty level, its LUMO is a state of its box. The dipole is the whole cell's, and is positive where its positive end is on top. Bader's charges are from VASP's smooth valence density, in basins that critic2 found, and in tests lay up to 0.23 e from those of our DFT code (about 6% of Si's, and 10% of H's). ", "in_order": [{"state": "the surface before the step", "is": "a minimum", "lengths_Å": {"Al131–O141": 1.69}, "stiff_vibrations_per_cm": [3773], "bonded_neighbours_Å": {"Al131": "O141 1.69, O146 1.82, Br151 2.27, Br153 2.37", "O141": "Al131 1.69, Al136 1.83, Al111 1.93"}, "bader_charges_e": {"Al131": 2.41, "O141": -1.64}, "gap_eV": {"r²SCAN+rVV10": 4.68, "HSE06-D3(BJ)": 5.68}, "band_edges_from_the_vacuum_eV": {"r²SCAN+rVV10": {"highest_filled": -6.76, "lowest_empty": -2.08}, "HSE06-D3(BJ)": {"highest_filled": -7.59, "lowest_empty": -1.91}}, "dipole_e_Å": -0.11}, {"state": "the arriving gas", "is": "a molecule of HBr", "lengths_Å": {"Br155–H156": 1.42}, "stiff_vibrations_per_cm": [2650], "bonded_neighbours_Å": {"Br155": "H156 1.42", "H156": "Br155 1.42"}, "bader_charges_e": {"Br155": -0.13, "H156": 0.13}, "homo_lumo_gap_eV": {"r²SCAN+rVV10": 6.77, "HSE06-D3(BJ)": 7.31}}, {"state": "the adsorbed complex", "is": "a minimum off the path, the lowest that was found with the gas whole, which may lie at another site", "energy_eV": -0.55, "lengths_Å": {"Br155–H156": 1.43, "Br155–Al136": 2.82, "Br155–Al135": 3.59}, "stiff_vibrations_per_cm": [2511, 3774], "bonded_neighbours_Å": {"Al135": "O145 1.79, O150 1.83, O105 1.86, O125 1.87, O130 1.96", "Al136": "O147 1.79, O141 1.84, O130 1.89, O106 1.92, O124 1.98, Br155 2.82", "Br155": "H156 1.43, Al136 2.82", "H156": "Br155 1.43"}, "bader_charges_e": {"Al135": 2.49, "Al136": 2.5, "Br155": -0.18, "H156": 0.19, "sum over the atoms from the gas": 0.0}, "gap_eV": {"r²SCAN+rVV10": 4.62, "HSE06-D3(BJ)": 5.61}, "dipole_e_Å": 0.02, "other_bonds_since_the_reactants": "Al136–Br155 formed"}, {"state": "the surface after the step", "is": "a minimum", "energy_eV": -1.89, "lengths_Å": {"Al131–Br155": 2.24, "Br155–H156": 3.32, "O141–H156": 1.01, "Al131–O141": 1.79}, "stiff_vibrations_per_cm": [1311, 2894, 3066], "bonded_neighbours_Å": {"Al131": "O141 1.79, O146 1.79, Br155 2.24, Br153 2.33", "O141": "H156 1.01, Al131 1.79, Al136 2.04, Al111 2.10", "Br155": "Al131 2.24", "H156": "O141 1.01"}, "bader_charges_e": {"Al131": 2.4, "O141": -1.58, "Br155": -0.77, "H156": 0.69, "sum over the atoms from the gas": -0.08}, "gap_eV": {"r²SCAN+rVV10": 4.51, "HSE06-D3(BJ)": 5.22}, "band_edges_from_the_vacuum_eV": {"r²SCAN+rVV10": {"highest_filled": -6.88, "lowest_empty": -2.37}, "HSE06-D3(BJ)": {"highest_filled": -7.43, "lowest_empty": -2.21}}, "dipole_e_Å": -0.4, "other_bonds_since_the_reactants": "Al137–Br151 formed, and Al131–Br151 parted"}]}, "structures": {"about": "Positions in Å of the reacting groups and the atoms that hold them, with the vacuum along +z. The minima and saddles are r²SCAN+rVV10's. The slab is periodic in its plane, so two bonded atoms may be printed a cell apart.", "the surface before the step": "Al111 1.36 2.28 13.33; Al131 1.71 1.68 16.45; Al136 2.42 4.29 14.56; O141 2.14 2.56 15.07; O146 1.03 0.09 15.91; Br151 3.27 1.13 18.01; Br153 -0.16 2.91 17.22", "the surface after the step": "Al111 1.32 2.27 13.25; Al131 1.68 1.65 16.55; Al136 2.45 4.36 14.50; O141 2.35 2.42 15.08; O146 1.06 0.08 15.97; Br151 3.17 -2.00 17.08; Br153 -0.12 3.01 17.14; Br155 3.24 1.61 18.16; H156 3.28 2.08 14.87"}, "notes_on_the_results": {"doubts": ["By the surface after the step, Al131–Br151 parted too. The search didn't ask for that, and the energies include it.", "One of the potential's lowest adsorbed complexes reacted as DFT relaxed it, by this step or another, so there may be a way with no barrier."]}, "run_times": ["search for the lowest product with the learned potential PET-MAD and D3(BJ), 4 runs (152 to 156 atoms): 420 to 701 s each on 16 vCPUs (AMD EPYC, Intel Xeon).", "r²SCAN+rVV10 relaxation in VASP, with the learned potential PET-MAD choosing the steps, 13 runs (150 to 156 atoms): 277 to 2,072 s each on 32 vCPUs (AMD EPYC, Intel Xeon).", "r²SCAN+rVV10 single point in VASP, after a rough start in RPBE, 15 runs (150 to 156 atoms): 217 to 491 s each on 32 vCPUs (AMD EPYC, Intel Xeon).", "r²SCAN+rVV10 relaxation of a molecule in VASP, with the learned potential PET-MAD choosing the steps (2 atoms): 61 s on 8 vCPUs (AMD EPYC).", "r²SCAN+rVV10 single point of a molecule in VASP, after a rough start in RPBE (2 atoms): 95 s on 8 vCPUs (AMD EPYC).", "relaxations with the learned potential PET-MAD and D3(BJ) (154 atoms): 314 s on 8 vCPUs (AMD EPYC).", "search for the step's paths with the learned potential PET-MAD and D3(BJ), 2 runs (156 atoms): 4,979 to 15,316 s each on 16 vCPUs (AMD EPYC, Intel Xeon).", "starts for a second search with the learned potential PET-MAD and D3(BJ), 2 runs (156 atoms): 453 to 571 s each on 8 vCPUs (AMD EPYC).", "searches for saddles and their ends with a learned potential, and not DFT, 2 runs (156 atoms): 70 to 80 s each on one shared H100.", "r²SCAN+rVV10 search for saddles and their ends in VASP, with the learned potential PET-MAD choosing the steps, 2 runs (156 atoms): 4,217 to 11,652 s each on 32 vCPUs (AMD EPYC, Intel Xeon).", "rev-vdW-DF2 single point of a molecule in VASP, after a rough start in RPBE (2 atoms): 32 s on 8 vCPUs (AMD EPYC).", "RPBE single point of a molecule in VASP, after a rough start in RPBE (2 atoms): 15 s on 8 vCPUs (AMD EPYC).", "HSE06-D3(BJ) single point of a molecule in VASP, after a rough start in RPBE (2 atoms): 23 s on 8 vCPUs (AMD EPYC).", "rev-vdW-DF2 single point in VASP, after a rough start in RPBE, 5 runs (154 to 156 atoms): 224 to 280 s each on 16 vCPUs (AMD EPYC, Intel Xeon).", "RPBE single point in VASP, after a rough start in RPBE, 5 runs (154 to 156 atoms): 201 to 383 s each on 16 vCPUs (AMD EPYC, Intel Xeon).", "HSE06-D3(BJ) single point in VASP, after a rough start in RPBE, 5 runs (154 to 156 atoms): 466 to 748 s each on 32 vCPUs (AMD EPYC, Intel Xeon).", "r²SCAN+rVV10 force constants by finite differences in VASP, 5 runs (154 to 156 atoms): 4,200 to 9,749 s each on 32 vCPUs (AMD EPYC, Intel Xeon).", "r²SCAN+rVV10 force constants by finite differences in VASP (2 atoms): 238 s on 8 vCPUs (AMD EPYC)."]}